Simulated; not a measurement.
{"formula": "La2FeIr3P4", "space_group": "P-4m2", "property": "magnetocrystalline anisotropy and orbital moments", "method": {"name": "r²SCAN with spin–orbit coupling, in the projected form, by second variation, summed by tetrahedra", "program": "dft", "known_error": "On 20 ferromagnetic metals in our tests, given their measured structures and orders, it had the measured easy direction for 16 and the anisotropy constant within a factor of two for 10, but another order can reverse its sign. r²SCAN has no unique form for spins that can tilt. On 60 random magnets with small cells, in the DFT code but with smearing, older PAW data and coarser k-meshes, the spin–orbit part in its multicollinear form, which we trust less, differed from the projected form's by a median of 21%, and had the other sign for 6. In the projected form, second variation came within 10% of self-consistent runs for 56 of the 58 of those that had both."}, "notes": ["In the calculated order, spins are opposed in all of the Fe–Fe pairs at 4.24 Å and in none at 5.99 Å. The real crystal's pattern can be another.", "The anisotropy is for 0 K, and includes the dipolar energy. We haven't tested the orbital moments against measurements.", "The remaining notes are on the crystal's structure and ground state.", "r²SCAN puts the magnetic metals Cr, Fe and Co too low in energy beside many of their compounds, so one that has been made can seem unstable, most of all where that element is among its competing phases.", "r²SCAN can give a metal moments that are too large, or that the real one lacks, and can choose the wrong order."], "caution": "Some of these results are doubtful; see the notes after them.", "values": {"anisotropy_constant_MJ_per_m3": 0.27, "anisotropy_energy_meV_per_magnetic_atom": 0.29, "easy_axis": "c", "direction_is_clear_of_the_k_point_error": true, "orbital_moments_μB": {"spins along c": {"Fe": 0.031}, "spins along a": {"Fe": 0.119}}}, "structure": {"cell": {"a": 4.235, "c": 9.499}, "sites": [["La", "2g", 0, 0.5, 0.2582], ["Fe", "1a", 0, 0, 0], ["Ir", "1b", 0.5, 0.5, 0], ["Ir", "2g", 0, 0.5, 0.6103], ["P", "1c", 0.5, 0.5, 0.5], ["P", "1d", 0, 0, 0.5], ["P", "2g", 0, 0.5, 0.8715]], "relaxed_in": "r²SCAN", "starting_structure": "a calculated one from the Alexandria database"}, "ground_state": {"method": "r²SCAN", "program": "dft", "energy_above_hull_meV_per_atom": 31, "magnetic_order": "antiferromagnetic"}, "notes_on_the_results": {"notes": ["Spin–orbit coupling is added to the collinear state by second variation. In r²SCAN the spin moments within atomic spheres are Fe ±2.69 μB.", "The easy axis is c. Spins at right angles to it, along a, cost 0.290 meV per magnetic atom more, so K = 0.273 MJ/m³, to within about 0.070 from the k-points and how they are summed. Within the plane, a is easier than [110] by 0.157 meV per magnetic atom.", "In meV per magnetic atom, the energy along a less that along c is made of +0.174 from spin–orbit coupling in second variation with smearing, +0.108 from removing the smearing and +0.008 from the dipolar fields between the atoms (without a sample's shape). Half the change in each element's spin–orbit energy is La −0.176, Fe −1.085, Ir +1.316, P −0.032. That splits what two elements cause together equally between them, and would add up to the first part if second order were exact. The shares leave out what removing the smearing adds, so they are at best a rough guide to which element causes the anisotropy.", "Orbital moments are means over a site's atoms, projected on orthogonalised (Löwdin) atomic orbitals, in second variation, and positive where parallel to the atom's spin.", "The elements' parts nearly cancel, so second variation may be far off a self-consistent result.", "The dipolar part is summed over the spin density of the run without spin–orbit coupling. It leaves out each atom's field on itself, taking an atom to be all the points that lie nearest to it. With touching spheres as the atoms, it would be +0.007 meV per magnetic atom, in place of +0.008.", "In its projected form, r²SCAN sees the spin density only along the direction that is being tested, so a tilt of the spins away from that direction has no exchange field.", "The finest k-mesh has 3,969 points. The directions' energies are summed on it by tetrahedra, which have no smearing but converge more slowly with the k-mesh. The density, the spin and orbital moments and the elements' shares have a Gaussian smearing of 0.1 eV. The PAW data and the cutoff, of 627 eV, are the defaults of the DFT code."]}, "run_times": {"this_property": ["r²SCAN single point (20 atoms, 147 k-points, spin-polarised): 50 s on 8 vCPUs (Intel Xeon).", "NumPy and SciPy, dipolar sum over the spin density: 11 s on 8 vCPUs (Intel Xeon).", "r²SCAN single point with force-theorem magnetic anisotropy, continued from the converged state, 2 runs (20 atoms, 147 k-points, spin-polarised): 10 min (1,176-point k-mesh for the non-self-consistent bands) and 19 min (3,969-point k-mesh for the non-self-consistent bands) on 8 vCPUs (Intel Xeon).", "Together these used 4.0 vCPU-hours."]}}